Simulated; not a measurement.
{"formula": "Mg4AgZn2", "space_group": "R-3m", "property": "relaxed structure and formation energy", "method": {"name": "r²SCAN", "program": "dft", "known_error": "On alloys and other crystals with few anions or none in our tests, it missed measured formation enthalpies by 0.05 eV per atom and volumes by 1.5% on average. Its competing phases and elements may have used any of our builds. Put on one zero, their energies agreed within 0.13 meV per atom in nine of ten, but about one magnetic run in fifty ended in another state."}, "notes": ["A learned potential took the relaxation's first steps, and DFT finished it. No distortion of lower symmetry was looked for, except any that an order of spins or orbitals brings, so the crystal may be unstable against one.", "The hull is built from a list of measured and predicted phases of these elements, in the same method. Most of those were relaxed by a learned potential and then loosely by DFT, which in a few left the potential's cell as it was.", "In our tests the cohesive energies of 22 transition metals missed by 0.4 eV per atom on average, and a compound carries its elements' errors in proportion.", "The states at the Fermi level are averaged over about 0.1 eV.", "A label such as Mg1 counts that element's sites, in the structure's order.", "The formation energy is relative to hcp Mg, fcc Ag and hcp Zn.", "Our list of phases has no other structure of this formula, so none was compared."], "structure": {"cell": {"a": 4.603, "c": 22.208}, "sites": [["Mg", "6c", 0, 0, 0.1281], ["Mg", "6c", 0, 0, 0.3792], ["Ag", "3a", 0, 0, 0], ["Zn", "6c", 0, 0, 0.2523]], "relaxed_in": "r²SCAN", "before_relaxation": {"source": "a calculated one from the Alexandria database", "space_group": "R-3m", "cell": {"a": 4.627, "c": 22.55}, "sites": [["Mg", "6c", 0, 0, 0.1282], ["Mg", "6c", 0, 0, 0.3799], ["Ag", "3a", 0, 0, 0], ["Zn", "6c", 0, 0, 0.2521]]}}, "values": {"formation_energy_eV_per_atom": -0.071, "energy_above_hull_meV_per_atom": 75, "cohesive_energy_eV_per_atom": 1.88, "band_gap_eV": 0.0, "states_at_fermi_level_per_eV_per_atom": 0.31, "unenhanced_sommerfeld_coefficient_mJ_per_K2_per_mol_of_atoms": 0.74, "density_g_per_cm3": 4.11, "volume_Å3_per_atom": 19.41, "magnetic_order": "none", "dimensions_of_bonding": 3, "is_polar": false, "nearest_neighbours_Å": {"Mg–Zn": 2.76, "Mg–Ag": 2.84}, "neighbours": {"Mg1": "4 Zn (1 at 2.76 and 3 at 2.86 Å), 1 Ag at 2.84 Å and 6 Mg (3 at 3.16 and 3 at 3.23 Å)", "Mg2": "4 Zn (3 at 2.77 and 1 at 2.82 Å), 3 Ag at 2.85 Å and 3 Mg at 3.23 Å", "Ag": "8 Mg (2 at 2.84 and 6 at 2.85 Å) and 6 Zn at 3.21 Å", "Zn": "8 Mg at 2.76 to 2.86 Å and 3 Ag at 3.21 Å"}, "lowest_mixture_of_other_formulas": [{"formula": "MgZn2", "space_group": "P6_3/mmc", "share_of_atoms": 0.429, "formation_energy_eV_per_atom": -0.165, "structure_is_from": "the Materials Project"}, {"formula": "Mg26Ag7", "space_group": "Fm-3", "share_of_atoms": 0.393, "formation_energy_eV_per_atom": -0.117, "structure_is_from": "the Materials Project"}, {"formula": "Mg2Ag", "space_group": "Fd-3m", "share_of_atoms": 0.179, "formation_energy_eV_per_atom": -0.16, "structure_is_from": "Alexandria"}], "energy_above_that_mixture_meV_per_atom": 75}, "notes_on_the_results": {"notes": ["No lower state came from starting with parallel or opposed spins."]}, "run_times": {"relaxation_and_ground_state": ["The learned potential PET-MAD, first guess at the structure, which DFT may not use (7 atoms): 11 s on 4 vCPUs (AMD EPYC).", "r²SCAN single point, 9 runs: from 6 s (7 atoms, 256 k-points, light settings) to 18 s (14 atoms, 128 k-points, spin-polarised, light settings) on 4 vCPUs (AMD EPYC), summing to 91 s.", "r²SCAN single point, 2 runs (14 atoms, 128 k-points, spin-polarised, light settings): 9 to 10 s each on 16 vCPUs (AMD EPYC).", "r²SCAN relaxation (7 atoms, 256 k-points, 5 steps): 11 s on 4 vCPUs (AMD EPYC).", "r²SCAN relaxation (7 atoms, 864 k-points, 4 steps): 7 s on 16 vCPUs (AMD EPYC).", "r²SCAN single point with band energies (7 atoms, 392 k-points, bands at 168 k-points): 14 s on 4 vCPUs (AMD EPYC).", "Together these used 15 vCPU-minutes."]}}